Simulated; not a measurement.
{"formula": "Ba2Pd6CuSi", "space_group": "C2/m", "property": "plasma frequency and Fermi velocity", "method": {"name": "r²SCAN", "program": "The DFT code and BoltzTraP2 26.3.1", "known_error": "In our tests on 28 metals, its plasma frequencies missed the measured ones by 13% in the median and were mostly too high, most of all in the magnets Fe and FeSn, at 1.7 and 2.6 times the measured."}, "notes": ["BoltzTraP2 interpolated the bands from 746 irreducible k-points. The sums over the Fermi surface are at 300 K, without spin–orbit coupling. The plasma frequency is Drude's, unscreened. All electrons are taken to have one mean free path λ, which isn't calculated. Correlations that make electrons heavier are left out."], "structure": {"cell": {"a": 11.844, "b": 5.663, "c": 8.062, "beta": 129.2}, "sites": [["Ba", "4i", 0.2649, 0, 0.8141], ["Pd", "4i", 0.2515, 0, 0.3777], ["Pd", "8j", 0.0207, 0.2449, 0.2872], ["Cu", "2a", 0, 0, 0], ["Si", "2d", 0, 0.5, 0.5]], "relaxed_in": "r²SCAN", "starting_structure": "a calculated one from the Alexandria database"}, "values": {"plasma_frequency_eV": 3.29, "rms_fermi_velocity_1e5_m_per_s": 5.22, "resistivity_times_mean_free_path_1e-16_ohm_m2": 24.3, "lowest_plasma_frequency_eV": 2.96, "highest_plasma_frequency_eV": 3.56, "resistivity_times_mean_free_path_along_best_axis_1e-16_ohm_m2": 20.7, "resistivity_times_mean_free_path_along_worst_axis_1e-16_ohm_m2": 30.2}, "ground_state": {"method": "r²SCAN", "program": "dft", "energy_above_hull_meV_per_atom": 55, "magnetic_order": "none"}, "notes_on_the_results": {"notes": ["The plasma frequency is 3.56 eV along c, 3.33 along b and 2.96 normal to the bc plane, with a root mean square of 3.29. On their own k-mesh, these sums have 0.32 states per eV and atom at the Fermi level.", "The resistivity times λ is 20.7 × 10⁻¹⁶ Ω m² at 4° from c, 24.0 along b and 30.2 at 4° from the normal to the bc plane, with a harmonic mean of 24.3."]}, "run_times": {"this_property": ["r²SCAN single point with band energies, 5 runs (10 atoms, 240 k-points): from 13 s (bands at 106 k-points) to 28 s (bands at 746 k-points) on 16 vCPUs (AMD EPYC), summing to 1.8 min.", "BoltzTraP2, band interpolation and Boltzmann transport, 3 runs (10 atoms, 3 bands): from 4 s (106 irreducible k-points) to 6 s (746 irreducible k-points) on 4 vCPUs (AMD EPYC), summing to 14 s.", "Together these used 30 vCPU-minutes."]}}